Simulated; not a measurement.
{"formula": "Bi2MgSe4", "space_group": "R-3m", "property": "band gap under pressure", "method": {"name": "r²SCAN+rVV10, from cells of slightly less and more volume with the shape and atoms relaxed, at 0 K", "program": "dft", "known_error": "In our tests of r²SCAN on nine mostly stiff crystals without moments, the gap's dE/d ln V was on average 1.0 eV from the measured one and its dE/dP 7 meV per GPa, though a soft crystal's error per GPa can be many times that."}, "notes": ["Its molecules, chains or layers are only weakly bound to one another, so the modulus, and any slope per GPa, is rough.", "The remaining notes are on the crystal's structure and ground state.", "The ground state's two gaps alone don't show whether spin–orbit coupling has inverted the bands.", "Without spin–orbit coupling, the gap in r²SCAN+rVV10 of a compound of Pb, Bi or Po can be far wider than the real one, as it is in PbTe and Bi₂Te₃.", "With spin–orbit coupling a gap in r²SCAN+rVV10 is usually too narrow, unless the bands are inverted, so it needn't be nearer the real one than the gap without."], "caution": "Some of these results are doubtful; see the notes after them.", "structure": {"cell": {"a": 4.072, "c": 39.001}, "sites": [["Mg", "3a", 0, 0, 0], ["Bi", "6c", 0, 0, 0.4226], ["Se", "6c", 0, 0, 0.1296], ["Se", "6c", 0, 0, 0.2958]], "relaxed_in": "r²SCAN+rVV10", "starting_structure": "a guess, made by putting other elements into a known structure and scaling its cell"}, "values": {"gap_slope_with_pressure_meV_per_GPa": -121, "gap_slope_with_log_volume_eV": 4.21, "least_direct_gap_slope_with_log_volume_eV": 4.21, "hydrostatic_bulk_modulus_GPa": 34.9}, "ground_state": {"method": "r²SCAN+rVV10", "program": "dft", "energy_above_hull_meV_per_atom": 12, "band_gap_eV": 1.02, "band_gap_with_spin_orbit_eV": 0.37, "magnetic_order": "none"}, "notes_on_the_results": {"notes": ["With 2% less and more volume (steps of 0.02 in ln V), and the shape and atoms relaxed, the pressure changes by +0.78 and −0.62 GPa, which is a bulk modulus of 34.9 GPa. Each 1% of volume changes a by 0.18% and c by 0.64%.", "The r²SCAN+rVV10 gap changes by −84 meV when squeezed and by +85 meV when stretched, so dE/d ln V is 4.21 eV and dE/dP is −120.8 meV per GPa.", "The gap stays direct, so the least direct gap has nearly the same slope.", "Spin–orbit coupling more than halves the gap in r²SCAN+rVV10, so these values, which leave it out, may be far off."]}, "run_times": {"this_property": ["r²SCAN+rVV10 relaxation in a fixed cell, 7 runs (7 atoms, 256 k-points): from 6 s (1 step) to 12 s (4 steps) on 16 vCPUs (AMD EPYC), summing to 67 s.", "r²SCAN+rVV10 single point with band energies, 3 runs (7 atoms, bands at 22 k-points): from 9 s (64 k-points) to 10 s (128 k-points) on 4 vCPUs (AMD EPYC), summing to 28 s.", "Together these used 20 vCPU-minutes."]}}